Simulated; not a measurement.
{"formula": "KCo(SO4)2", "space_group": "P-1", "property": "Bader charges", "method": {"name": "r²SCAN+U (U = 2.3 eV on Co), with Bader's analysis of the density", "program": "our DFT code", "known_error": "In our tests on over 100 crystals, our DFT code's and VASP's mean charges of an element differed by 0.01 e in the median, and by about 0.3 e at most, in perchlorates, where our DFT code's match a calculation with all the electrons."}, "notes": ["Sites are numbered by element in the order of the structure's list, and are given only where an element's atoms differ by 0.05 e or more.", "A Bader charge is not an oxidation state: in a salt it's usually smaller, and in an alloy it also counts how the atoms share the space.", "Our own script averages the atoms' charges, and gives any maximum of the density on a bond between two like atoms of a non-metal or metalloid to those atoms.", "The remaining notes are on the crystal's structure and ground state.", "In our tests on oxides, the gap in r²SCAN with a U missed measured ones by 0.5 eV on average, and was about as often too wide as too narrow.", "r²SCAN+U can choose the wrong magnetic order, or give one to a crystal that really has none.", "With a U, an order of the d orbitals can distort a crystal far more than it really does."], "structure": {"cell": {"a": 4.757, "b": 4.781, "c": 8.019, "alpha": 89.24, "beta": 88.94, "gamma": 60.63}, "sites": [["K", "1a", 0, 0, 0], ["Co", "1b", 0, 0, 0.5], ["S", "2i", 0.3308, 0.3392, 0.2885], ["O", "2i", 0.0559, 0.6457, 0.3484], ["O", "2i", 0.29, 0.0658, 0.3551], ["O", "2i", 0.3328, 0.3312, 0.1076], ["O", "2i", 0.3616, 0.6977, 0.6503]], "relaxed_in": "r²SCAN+U (U = 2.3 eV on Co)", "starting_structure": "a calculated one from the Alexandria database"}, "values": {"mean_charges_e": {"K": 0.91, "Co": 1.89, "S": 4.1, "O": -1.37}, "charges_of_unlike_sites_e": {"O1": -1.37, "O2": -1.34, "O3": -1.41, "O4": -1.38}, "mean_basin_volumes_Å3": {"K": 20.3, "Co": 7.5, "S": 3.5, "O": 15.2}}, "ground_state": {"method": "r²SCAN+U", "program": "our DFT code", "energy_above_hull_meV_per_atom": 8, "magnetic_order": "antiferromagnetic", "kind_of_order_is_decided_in_this_method": false}, "notes_on_the_results": {"notes": ["The remaining notes are on the crystal's structure and ground state.", "The crystal's relaxation began in space group P-3 with 12 atoms in the primitive cell, and didn't keep that symmetry."]}, "run_times": {"this_property": ["Our DFT code, r²SCAN+U single point with Bader charges (24 atoms, 128 k-points, spin-polarised): 35 s on 16 vCPUs (AMD EPYC)."]}}